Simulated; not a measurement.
{"formula": "Dy2Sn2O7", "space_group": "Fd-3m", "property": "surface energy and band edges", "of": {"face": "(3 3 1)", "terminations": ["O, with Dy3SnO4 at 0.30 Å beneath it as cut", "O, with 2 O at 0.24 Å beneath it as cut"]}, "method": {"name": "r²SCAN on a slab", "program": "our DFT code"}, "notes": ["The cut parts a slightly buckled plane of atoms, and a face that ends in the whole plane can have very different values.", "The cut breaks 11.9 Dy–O (2.25 to 2.49 Å) and 7.7 Sn–O (2.05 Å) bonds per nm², for the two new faces together.", "The slab's two sides differ, so its energy and stress are their means, and any pair of numbers is in the order of the terminations.", "The slab is bare and stoichiometric. A learned potential (PET-OMat) chose its cut.", "The values leave out spin–orbit coupling.", "The remaining notes are on the crystal's structure and ground state.", "Dy is calculated as trivalent, with its 4f electrons held in the core, so their moment and levels are left out. Its PAW file is pslibrary's, regenerated with an added f projector that was set by agreement with VASP.", "The gap in r²SCAN is usually too narrow, but the 4f levels that are left out, above all Pr's and Tb's, can really lie inside a wide gap, and make the real one narrower still.", "The ground state's values with spin–orbit coupling are our DFT code's without it, plus the changes that VASP finds in r²SCAN, since our DFT code can't add it with our PAW files that hold 4f electrons in the core."], "caution": "Some of these results are doubtful; see the notes after them.", "values": {"mean_surface_energy_J_per_m2": null, "ionisation_energy_eV": null, "electron_affinity_eV": null}, "structure": {"origin_choice": 2, "cell": {"a": 10.385}, "sites": [["Dy", "16c", 0, 0, 0], ["Sn", "16d", 0.5, 0.5, 0.5], ["O", "8a", 0.125, 0.125, 0.125], ["O", "48f", 0.4119, 0.125, 0.125]], "relaxed_in": "r²SCAN", "starting_structure": "a calculated one from the Materials Project", "slab": {"atoms": 176, "thickness_A": 19.1, "surface_cell": {"a": 7.34, "b": 16.42, "gamma": 77.1}}}, "ground_state": {"method": "r²SCAN", "program": "our DFT code", "energy_above_hull_meV_per_atom": 0, "magnetic_order_without_4f_moments": "none"}, "notes_on_the_results": {"notes": ["As cut, the slab has an electric field inside, from a polar cut or from charge that passes between its sides, and it wasn't relaxed. Another termination of this face needn't have one. Such a field tilts a slab's levels, and makes its energy depend on its thickness. So its figures are unreliable, and none is given as a value."], "on_the_method": {"known_error": "None applies, since it gives no value."}}, "run_times": {"this_property": ["The learned potential PET-OMat, first guess at the structure, which DFT may not use (22 atoms): 9 s on 4 vCPUs (Intel Xeon).", "The learned potential PET-OMat, screening and relaxations of candidate slabs, 6 runs: from 80 s (at most 128 atoms, 1 face) to 5.7 min (at most 128 atoms, 7 faces) on 16 vCPUs, summing to 17 min.", "Our DFT code, r²SCAN relaxation in a fixed cell, 2 runs (6 k-points, cell with vacuum): 60 s (66 atoms, 7 steps) and 3.0 min (110 atoms, 8 steps) on 16 vCPUs (Intel Xeon).", "Our DFT code, r²SCAN single point, 6 runs: from 11 s (22 atoms, 99 k-points) to 20 min (132 atoms, 40 k-points, cell with vacuum) on 16 vCPUs, summing to 28 min.", "Our DFT code, r²SCAN single point, 7 runs: from 8 s (22 atoms, 45 k-points) to 5.0 min (22 atoms, 896 k-points) on 4 vCPUs, summing to 15 min.", "Our DFT code, r²SCAN single point, 2 runs: 6 s (44 atoms, 440 k-points) and 32 s (176 atoms, 32 k-points, cell with vacuum) on one H100 GPU.", "Our DFT code, r²SCAN single point with band energies (110 atoms, 6 k-points, bands at 14 k-points, cell with vacuum): 7 s on one H100 GPU.", "Our DFT code, r²SCAN single point with band energies, 2 runs (cell with vacuum): 3.4 min (132 atoms, 12 k-points, bands at 17 k-points) and 14 min (176 atoms, 32 k-points, bands at 14 k-points) on 16 vCPUs (AMD EPYC).", "Our DFT code, HSE06 single point, 2 runs: 18 s (22 atoms, 3×3×3 k-mesh) and 68 min (66 atoms, 4 k-points, cell with vacuum) on 16 vCPUs.", "Our DFT code, HSE06 single point, 2 runs (6 k-points, cell with vacuum): 69 min (88 atoms) and 3.7 h (110 atoms) on 32 vCPUs (Intel Xeon).", "Our DFT code, r²SCAN single point with band energies (22 atoms, 3×3×3 k-mesh, bands at 1 k-point): 5 s on 4 vCPUs (AMD EPYC).", "Our DFT code, r²SCAN single point, 4 runs: from 23 s (22 atoms, 72 k-points) to 71 s (22 atoms, 132 k-points) on 4 vCPUs (Intel Xeon), summing to 3.4 min.", "Our DFT code, r²SCAN single point, 15 runs: from 36 s (88 atoms, 6 k-points, cell with vacuum) to 26 min (132 atoms, 40 k-points, cell with vacuum) on 16 vCPUs, summing to 94 min.", "Our DFT code, r²SCAN single point (176 atoms, 32 k-points, cell with vacuum): 24 s on one H100 GPU.", "Our DFT code, r²SCAN relaxation in a fixed cell, 5 runs (cell with vacuum): from 2.4 min (110 atoms, 3 k-points, 12 steps) to 12 min (176 atoms, 15 k-points, 8 steps) on 16 vCPUs, summing to 28 min.", "Together these used 223 vCPU-hours and 69 s of an H100.", "These runs were for 8 cuts of its faces together."]}}